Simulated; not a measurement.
{"formula": "AuAlTe2", "space_group": "Ibam", "property": "one free layer's structure and bands, and the energy to peel it off the crystal", "method": {"name": "r²SCAN+rVV10, with HSE06 for the gap that is marked so", "program": "dft", "known_error": "In our tests its exfoliation energies lay within the wide scatter of measurements for three crystals and 35% under the one measurement for a fourth, the gaps of 11 monolayers were on average a fifth narrower than tunnelling spectra give on a substrate (which itself narrows them), and the ionisation energies of three dichalcogenides were within 0.15 eV of the usual values on a substrate, so that with the narrow gaps their affinities came out 0.4 to 0.6 eV too large, while wide-gap BN's ionisation energy was 1.5 eV too small. Those tests were all without HSE06."}, "notes": ["Energies are for each Å² that the layer has in the crystal.", "The layer's other figures leave out spin–orbit coupling.", "The layer was relaxed with about 14 Å of vacuum between its images, keeping its symmetry, and wasn't tested for distortions or unstable vibrations. Its cell is converged to about 0.3% by its stress, with any steps made between relaxations in fixed cells.", "The space group and the ground state are the bulk crystal's, as are the sizes of the errors in the later notes, though their warnings about the method hold for the layer too.", "The remaining notes are on the crystal's structure and ground state.", "Without spin–orbit coupling, a narrow gap in r²SCAN+rVV10 of a compound of Sb, Te, Hg or Tl can be too wide as well as too narrow."], "caution": "Some of these results are doubtful; see the notes after them.", "values": {"exfoliation_energy_meV_per_Å2": 19.6, "exfoliation_energy_meV_per_atom": 116, "layer_band_gap_eV": 1.93, "layer_gap_is_direct": true, "layer_valence_top_at": "Γ", "layer_conduction_bottom_at": "Γ", "layer_band_gap_hse06_eV": 2.35, "layer_band_gap_with_spin_orbit_eV": 1.8, "layer_ionisation_energy_eV": 5.27, "layer_electron_affinity_eV": 3.34, "layer_magnetic_order": "none", "layer_thickness_between_outermost_nuclei_Å": 3.13, "layer_strain_when_freed_percent": {"least": -3.1, "greatest": -2.4}, "layer_spacing_in_the_crystal_Å": 4.96, "shortest_contact_between_layers_Å": 3.75}, "structure": {"free_layer": {"layer_group_in_its_standard_setting": "pmaa", "cell": {"a": 6.421, "b": 6.945, "gamma": 90.0}, "columns": ["element", "x", "y", "height_Å"], "atoms": [["Au", 0.0, 0.0, 0.0], ["Au", 0.5, 0.0, 0.0], ["Al", 0.25, 0.5, 0.0], ["Al", 0.75, 0.5, 0.0], ["Te", 0.0, 0.7023, -1.563], ["Te", 0.5, 0.2977, -1.563], ["Te", 0.0, 0.2977, 1.563], ["Te", 0.5, 0.7023, 1.563]], "relaxed_in": "r²SCAN+rVV10"}, "bulk_crystal": {"cell": {"a": 7.119, "b": 9.928, "c": 6.623}, "sites": [["Au", "4c", 0, 0, 0], ["Al", "4b", 0.5, 0, 0.25], ["Te", "8j", 0.2004, 0.3496, 0]], "relaxed_in": "r²SCAN+rVV10", "starting_structure": "a calculated one from the Open Quantum Materials Database"}}, "ground_state": {"method": "r²SCAN+rVV10", "program": "dft", "energy_above_hull_meV_per_atom": 7, "magnetic_order": "none"}, "notes_on_the_results": {"notes": ["Where the edges lie is less sure than the gap, since other valleys may come close.", "In HSE06, by the DFT code, at the same positions and without spin–orbit coupling, the layer's gap is 2.35 eV, direct or nearly so. The crystal's gap in HSE06 is 1.41 eV.", "In the DFT code's r²SCAN+rVV10, the layer's gap is 1.80 eV with spin–orbit coupling and 1.93 eV without.", "The shortest contact between the crystal's layers is Au–Te, which may be partly a chemical bond, unlike those in the van der Waals crystals of our tests.", "The remaining notes are on the crystal's structure and ground state.", "Learned potentials relaxed some other structures of this formula and put them higher, and DFT didn't calculate them, so one may still be lower."]}, "run_times": {"this_property": ["r²SCAN+rVV10 single point, 10 runs (8 atoms): from 10 s to 22 s (both of those: 96 k-points) on 4 vCPUs (AMD EPYC), summing to 2.5 min.", "r²SCAN+rVV10 relaxation in a fixed cell, 5 runs (8 atoms, 16 k-points, cell with vacuum): from 19 s (4 steps) to 28 s (5 steps) on 4 vCPUs (AMD EPYC), summing to 1.9 min.", "r²SCAN+rVV10 single point with band energies, 2 runs (8 atoms, 16 k-points, bands at 36 k-points, cell with vacuum): 12 to 16 s each on 16 vCPUs (AMD EPYC).", "r²SCAN+rVV10 single point with band energies, 2 runs (8 atoms, 16 k-points, bands at 10 k-points, cell with vacuum): 16 to 25 s each on 4 vCPUs (AMD EPYC).", "HSE06 single point with band energies (8 atoms, 18 k-points, bands at 1 k-point): 23 s on 32 vCPUs (AMD EPYC).", "HSE06 single point (8 atoms, 4×4×4 k-mesh): 16 s on 16 vCPUs (AMD EPYC).", "r²SCAN+rVV10+SOC single point with band energies, 2 runs (8 atoms, 12 k-points, cell with vacuum): 20 s (with a search for the band edges over many further k-points) and 28 s (bands at 13 k-points) on 16 vCPUs (AMD EPYC).", "Together these used 57 vCPU-minutes."]}}